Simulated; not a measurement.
{"formula": "SrAg2GeS4", "space_group": "I222", "property": "large polarons", "method": {"name": "r²SCAN, by Fröhlich's model and Feynman's solution of it, from the band masses, the Born charges and the vibrations at Γ", "program": "dft", "known_error": "In our tests on six simple semiconductors and halides, the electrons' coupling lay within 20% of the value that follows from measurements in five (listed by Devreese, arXiv:cond-mat/0004497) and was half of it in CuCl (whose measured phonon we took from memory), and holes, edges of d or f bands and compounds of Pb, Bi or Po weren't tested."}, "notes": ["Masses are in electron masses, at the polar phonons' energy from each band edge, and α is the Fröhlich coupling. The model leaves out short-range forces, which can trap a carrier whatever its α.", "Here k is in the reciprocal vectors of the cell that is given.", "The remaining notes are on the crystal's structure and ground state.", "r²SCAN puts Cu's and Ag's filled d levels too high, so such a compound's gap is typically 0.6 to 1.1 eV too narrow, and can close."], "caution": "Some of these results are doubtful; see the notes after them.", "structure": {"cell": {"a": 6.799, "b": 6.93, "c": 7.682}, "sites": [["Ag", "4i", 0, 0, 0.3013], ["Sr", "2b", 0.5, 0, 0], ["Ge", "2d", 0, 0.5, 0], ["S", "8k", 0.189, 0.3126, 0.8355]], "relaxed_in": "r²SCAN", "starting_structure": "a calculated one, made by putting other elements into a structure from the Materials Project or the Crystallography Open Database and relaxing it with the learned potential PET-OMat"}, "values": {"electron_frohlich_coupling": 1.15, "electron_polaron_binding_meV": 27, "electron_polaron_mass_m_e": 0.33, "hole_frohlich_coupling": 1.49, "hole_polaron_binding_meV": 35, "hole_polaron_mass_m_e": 0.59, "mean_longitudinal_polar_phonon_meV": 23}, "ground_state": {"method": "r²SCAN", "program": "dft", "energy_above_hull_meV_per_atom": 0, "magnetic_order": "none"}, "notes_on_the_results": {"notes": ["ε∞ is 6.08 and ε₀ is 13.0, and 1/ε∞ − 1/ε₀, as a mean over directions, is 0.0869. The longitudinal polar modes that screen most lie between 11 and 50 meV. One mean stands for them only roughly.", "Electrons, at Γ: the conductivity mass is 0.26, and α uses ⟨√m⟩² = 0.27. Summed over the polar modes, α is 1.15, and with a mean phonon of 23 meV the length √(ħ/2mω) is 24.6 Å. The polaron is bound by 27.0 meV, and its mass is 0.33.", "Holes, at the zone-boundary point k = (0, 0, 1): the conductivity mass is 0.44, and α uses ⟨√m⟩² = 0.46. Summed over the polar modes, α is 1.49, and with a mean phonon of 23 meV the length √(ħ/2mω) is 18.9 Å. The polaron is bound by 35.2 meV, and its mass is 0.59.", "With so narrow a calculated gap, ε∞ and a light band's mass can be far off, and the polarons' values with them."]}, "run_times": {"this_property": ["r²SCAN DFPT Γ-point phonons, permittivity and Born charges with their ground state (8 atoms, 5×5×5 k-mesh, further k-points of its own for the field's response): 39 s on 16 vCPUs (AMD EPYC).", "r²SCAN single point with band energies, 2 runs (8 atoms, 5×5×5 k-mesh, bands at 56 k-points): 20 to 24 s each on 4 vCPUs (AMD EPYC).", "Together these used 13 vCPU-minutes."]}}